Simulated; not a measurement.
{"material": "amorphous SiO₂/largely crystalline HfO₂ with an oxide layer of 75% Na and 25% Ga", "family": "dipole layers between amorphous silica and largely crystalline hafnia", "design": {"dopant": "Ga", "codopant": "Na", "share": 75}, "added_cations_1e14_per_cm2": {"Ga": 1.81, "Na": 5.44}, "method": "Learned potentials made this structure. NEP89 quenched the two films, and PET-MAD relaxed them, and then, with every mass set to 25 u, melted the middle of the stack at 5000 K, held it at 3200 K for 4.5 ps, cooled it to 1400 K in 9 ps and then to 100 K, and relaxed it. r²SCAN at 500 eV (PAW, Γ point, dipole correction) then relaxed it for up to 12 steps, towards 0.12 eV/Å. Atoms tagged 0 stayed where the potentials put them, and those tagged 2 moved as one body. The undoped stacks' and crystalline oxides' values were calculated beforehand in the DFT code, with the same PAW files. A threshold shift is the vacuum step of a blank, which is the same stack with a layer of HfO₂, less this stack's.", "check_against_measurements": "This method missed its check: for six elements, differences between mean shifts were 0.32 V off, where 0.25 was allowed and predicting no change gives 0.44. That supports a large change's direction, and not its size. The other quantities are unchecked. No measured shift was compared for Ga. No measured shift was compared for Na.", "limits": "There is no silicon channel, gate metal or fixed charge, and the layer was put at the interface by hand. The potentials have no explicit long-range electrostatics. PET-MAD's energies favour large dipoles more than r²SCAN's do, so it probably exaggerates differences between layers. The slab's free faces can set its gap. The melt's height is fixed by an assumed volume for each oxide, which the added thickness mostly repeats.", "note": "This is one small glass. Its step scatters from glass to glass by 0.6 to 1.2 V, depending on the layer, so only the mean of many is a prediction. A state's shares are as the DFT code divides it among the atoms, and another division would give other shares.", "zero_of_the_shifts": "The blank only adds HfO₂ to HfO₂, which should shift nothing, yet its vacuum step lies 0.26 ± 0.05 V from that of the stack with no layer, for an unknown cause. So the zero of these shifts is unsure by about that much, and those from the blank were mostly more negative than the measured ones.", "threshold_shift_of_all_cells_V": {"mean": -1.174, "standard_error": 0.081, "cells": 125, "mean_from_the_stack_with_no_layer": -0.91}, "r2SCAN": {"vacuum_step_hafnia_less_silica_eV": 0.032, "slab_gap_eV": 4.057, "highest_filled_state_shares": {"O": 0.96, "Si": 0.0, "Hf": 0.04, "Na": 0.0, "Ga": 0.0}, "lowest_empty_state_shares": {"O": 0.6, "Si": 0.11, "Hf": 0.17, "Na": 0.05, "Ga": 0.07}, "threshold_shift_V": -1.308, "largest_force_left_eV_per_angstrom": 0.148, "dopants": {"Ga": {"effective_coordination_number": 3.96, "oxygen_bond_angstrom": 1.844, "share_of_its_oxygens_on_Si": 0.38, "share_of_its_oxygens_on_Hf": 0.62}, "Na": {"effective_coordination_number": 4.16, "oxygen_bond_angstrom": 2.385, "share_of_its_oxygens_on_Si": 0.41, "share_of_its_oxygens_on_Hf": 0.78}}, "Si_O_Si_bridges": 42, "oxygens_on_one_Si": 12, "O_O_bonds": 0}, "structure_from_the_learned_potentials": {"cell_angstrom": [10.5, 10.5, 28.0], "elements": "O O O O O O Si O Si Si Si O O O O O Si Si Si O O O O O O Si Si Si O O O Si O O O O Si O O O O Si O O O O Si Si O O Si Si O O Si O O O O O Si Si Si Si O O O Si O O O Si O O Hf O O Hf Hf Hf O O O Hf O O O O Hf O O O Hf O O Hf O O O O Hf O Hf O O Hf O O O O O O Hf Hf Hf O Hf Hf O O O Hf Hf O Hf O O O Hf O Hf O O O O O O O O Hf Hf O O Hf Na Ga Na Na O O O O Na Ga O O Na Na", "tags": "01000110010010111010110110011101111010000110111101110000110000011010101022221112112112212212212122211122122221112211111112221112121121212122221111111111111111", "positions_angstrom": [[2.609, 7.785, 8.103], [8.949, 3.343, 12.339], [5.663, 5.964, 8.32], [4.306, 8.141, 6.154], [8.296, 1.01, 5.991], [2.676, 1.554, 13.669], [10.32, 3.687, 11.608], [8.242, 5.737, 7.315], [5.286, 4.387, 8.253], [1.494, 5.797, 10.849], [10.488, 8.053, 6.268], [6.395, 3.799, 7.244], [3.696, 2.66, 11.484], [2.153, 3.563, 5.534], [5.336, 3.697, 9.699], [1.318, 9.728, 9.275], [2.702, 2.924, 12.723], [8.825, 5.439, 5.828], [1.249, 8.168, 8.91], [3.838, 4.085, 7.591], [5.103, 1.019, 10.211], [3.22, 4.11, 13.632], [0.274, 1.742, 5.824], [8.0, 0.79, 12.288], [8.377, 8.795, 11.53], [6.728, 1.001, 6.321], [0.624, 3.317, 6.069], [3.818, 0.958, 14.783], [7.588, 6.966, 9.68], [7.378, 10.339, 9.78], [6.477, 1.127, 7.949], [5.928, 0.151, 9.111], [10.061, 3.352, 10.042], [1.204, 6.011, 14.094], [6.36, 2.724, 11.871], [6.797, 8.0, 7.338], [0.914, 3.37, 9.142], [1.538, 8.068, 5.75], [9.853, 0.628, 8.019], [2.889, 5.972, 6.079], [6.051, 10.086, 5.897], [0.99, 6.328, 15.655], [1.386, 1.806, 9.28], [4.785, 4.361, 5.174], [10.307, 0.468, 14.899], [0.179, 5.279, 11.678], [5.154, 2.544, 10.819], [0.353, 0.533, 9.294], [9.567, 6.902, 5.53], [1.818, 4.589, 9.759], [8.406, 10.342, 11.018], [7.106, 7.751, 11.094], [9.976, 4.324, 5.499], [4.895, 9.647, 8.219], [7.15, 6.618, 8.132], [6.222, 2.207, 5.337], [3.046, 1.599, 16.089], [1.104, 7.218, 10.179], [7.487, 4.775, 5.065], [0.604, 3.731, 7.623], [3.409, 4.463, 6.057], [5.507, 8.925, 6.9], [6.265, 3.812, 5.624], [7.695, 2.348, 12.741], [5.731, 8.539, 10.86], [0.049, 7.833, 7.92], [1.139, 2.934, 12.208], [2.859, 7.511, 6.519], [6.937, 6.813, 12.416], [9.984, 9.557, 5.919], [9.887, 0.361, 10.587], [9.77, 0.587, 6.412], [8.798, 3.497, 20.921], [1.805, 8.748, 20.928], [7.048, 10.161, 21.406], [3.548, 1.102, 22.935], [0.266, 4.578, 18.901], [6.95, 9.114, 16.91], [3.62, 8.372, 16.134], [5.3, 2.249, 22.509], [1.69, 7.754, 15.877], [5.558, 7.296, 16.539], [3.554, 8.793, 22.886], [1.874, 5.85, 18.632], [9.946, 5.986, 16.078], [1.801, 6.026, 21.118], [7.051, 6.352, 22.93], [3.778, 9.861, 14.583], [7.05, 4.911, 21.404], [1.801, 3.498, 20.923], [7.589, 0.719, 16.411], [5.303, 3.495, 20.922], [3.549, 10.161, 21.409], [7.831, 7.26, 17.817], [8.8, 8.746, 20.924], [6.923, 5.579, 17.134], [0.052, 6.352, 22.932], [5.299, 0.774, 21.12], [7.05, 1.103, 22.93], [6.592, 4.948, 19.091], [9.094, 8.491, 18.859], [1.714, 5.246, 16.732], [8.799, 2.249, 22.506], [3.551, 3.544, 22.88], [3.591, 5.034, 19.287], [1.802, 7.497, 22.51], [1.8, 0.776, 21.12], [0.05, 1.104, 22.933], [3.552, 6.35, 22.931], [3.333, 2.409, 18.766], [4.122, 7.066, 14.302], [5.458, 4.146, 16.819], [0.05, 10.163, 21.408], [3.55, 4.911, 21.404], [1.791, 8.998, 18.747], [9.208, 9.28, 16.994], [5.0, 3.575, 18.752], [6.207, 7.064, 14.315], [0.471, 7.38, 18.826], [2.842, 6.113, 11.655], [7.597, 2.642, 14.287], [5.301, 7.498, 22.506], [1.8, 2.249, 22.508], [0.049, 8.794, 22.884], [3.906, 0.76, 17.867], [3.431, 10.065, 19.382], [3.085, 7.496, 18.113], [8.8, 0.773, 21.118], [1.077, 1.829, 15.375], [5.298, 8.746, 20.921], [6.6, 2.46, 16.052], [5.254, 1.621, 14.734], [5.301, 6.023, 21.116], [0.07, 9.998, 19.273], [7.048, 8.794, 22.88], [5.043, 9.759, 16.969], [7.05, 3.545, 22.882], [8.148, 3.839, 16.909], [0.047, 3.545, 22.879], [0.05, 4.913, 21.405], [8.801, 7.498, 22.509], [8.801, 6.025, 21.118], [0.052, 1.936, 17.188], [10.106, 4.132, 17.006], [5.16, 7.362, 19.161], [2.92, 5.913, 13.504], [4.868, 9.856, 12.432], [4.202, 7.236, 9.947], [0.228, 3.514, 15.141], [7.16, 5.61, 15.09], [7.332, 9.558, 18.95], [5.682, 1.832, 17.857], [9.091, 4.983, 14.091], [9.402, 0.526, 16.551], [7.124, 8.703, 14.861], [2.405, 9.911, 17.087], [1.11, 2.176, 19.26], [9.148, 9.226, 13.992]]}, "structure_after_r2SCAN": {"cell_angstrom": [10.5, 10.5, 28.0], "elements": "O O O O O O Si O Si Si Si O O O O O Si Si Si O O O O O O Si Si Si O O O Si O O O O Si O O O O Si O O O O Si Si O O Si Si O O Si O O O O O Si Si Si Si O O O Si O O O Si O O Hf O O Hf Hf Hf O O O Hf O O O O Hf O O O Hf O O Hf O O O O Hf O Hf O O Hf O O O O O O Hf Hf Hf O Hf Hf O O O Hf Hf O Hf O O O Hf O Hf O O O O O O O O Hf Hf O O Hf Na Ga Na Na O O O O Na Ga O O Na Na", "tags": "01000110010010111010110110011101111010000110111101110000110000011010101022221112112112212212212122211122122221112211111112221112121121212122221111111111111111", "positions_angstrom": [[2.609, 7.785, 8.103], [8.815, 3.209, 12.27], [5.663, 5.964, 8.32], [4.306, 8.141, 6.154], [8.296, 1.01, 5.991], [2.484, 1.238, 13.508], [10.191, 3.589, 11.55], [8.242, 5.737, 7.315], [5.286, 4.387, 8.253], [1.41, 5.69, 10.846], [10.488, 8.053, 6.268], [6.395, 3.799, 7.244], [3.548, 2.567, 11.402], [2.153, 3.563, 5.534], [5.276, 3.678, 9.691], [1.281, 9.682, 9.318], [2.551, 2.67, 12.668], [8.825, 5.439, 5.828], [1.246, 8.128, 8.922], [3.838, 4.085, 7.591], [5.078, 1.011, 10.153], [3.096, 3.778, 13.663], [0.274, 1.742, 5.824], [7.8, 0.683, 12.185], [8.394, 8.667, 11.525], [6.728, 1.001, 6.321], [0.624, 3.317, 6.069], [3.593, 0.586, 14.617], [7.582, 6.935, 9.678], [7.328, 10.173, 9.732], [6.477, 1.127, 7.949], [5.917, 0.15, 9.095], [9.965, 3.265, 9.973], [0.988, 5.578, 14.046], [6.208, 2.706, 11.877], [6.797, 8.0, 7.338], [0.857, 3.306, 9.137], [1.538, 8.068, 5.75], [9.853, 0.628, 8.019], [2.889, 5.972, 6.079], [6.051, 10.086, 5.897], [0.772, 5.917, 15.602], [1.348, 1.754, 9.29], [4.785, 4.361, 5.174], [10.099, 0.05, 14.881], [0.035, 5.188, 11.578], [5.033, 2.507, 10.79], [0.312, 0.486, 9.32], [9.567, 6.902, 5.53], [1.757, 4.513, 9.75], [8.346, 10.196, 10.995], [7.132, 7.597, 11.168], [9.976, 4.324, 5.499], [4.895, 9.647, 8.219], [7.15, 6.618, 8.132], [6.222, 2.207, 5.337], [2.864, 1.237, 15.943], [1.153, 7.155, 10.178], [7.487, 4.775, 5.065], [0.604, 3.731, 7.623], [3.409, 4.463, 6.057], [5.507, 8.925, 6.9], [6.265, 3.812, 5.624], [7.548, 2.237, 12.672], [5.765, 8.426, 11.178], [0.049, 7.833, 7.92], [1.0, 2.814, 12.132], [2.859, 7.511, 6.519], [7.035, 6.521, 12.393], [9.984, 9.557, 5.919], [9.802, 0.297, 10.574], [9.77, 0.587, 6.412], [8.507, 3.079, 20.839], [1.514, 8.33, 20.846], [6.758, 9.744, 21.324], [3.258, 0.684, 22.853], [-0.005, 4.19, 18.811], [6.672, 8.725, 16.866], [3.371, 8.008, 16.044], [5.009, 1.831, 22.427], [1.397, 7.392, 15.761], [5.334, 6.959, 16.509], [3.263, 8.375, 22.804], [1.587, 5.476, 18.59], [9.71, 5.619, 15.983], [1.51, 5.608, 21.036], [6.76, 5.935, 22.849], [3.514, 9.487, 14.521], [6.759, 4.494, 21.323], [1.51, 3.08, 20.842], [7.332, 0.386, 16.34], [5.012, 3.077, 20.84], [3.259, 9.743, 21.328], [7.632, 6.866, 17.705], [8.509, 8.328, 20.843], [6.622, 5.234, 17.056], [-0.239, 5.934, 22.851], [5.008, 0.357, 21.039], [6.76, 0.685, 22.849], [6.3, 4.581, 18.993], [8.834, 8.086, 18.797], [1.478, 4.868, 16.683], [8.508, 1.832, 22.424], [3.261, 3.126, 22.798], [3.315, 4.658, 19.199], [1.512, 7.079, 22.429], [1.51, 0.358, 21.038], [-0.241, 0.686, 22.851], [3.261, 5.933, 22.849], [3.041, 2.036, 18.654], [3.931, 6.696, 14.326], [5.184, 3.771, 16.714], [-0.241, 9.745, 21.327], [3.26, 4.494, 21.323], [1.517, 8.638, 18.661], [8.935, 8.907, 16.906], [4.713, 3.195, 18.664], [6.022, 6.734, 14.17], [0.188, 6.998, 18.753], [2.724, 5.93, 11.724], [7.419, 2.405, 14.236], [5.01, 7.08, 22.425], [1.51, 1.831, 22.427], [-0.241, 8.376, 22.802], [3.631, 0.388, 17.765], [3.148, 9.691, 19.286], [2.78, 7.13, 18.003], [8.509, 0.355, 21.036], [0.855, 1.422, 15.331], [5.008, 8.328, 20.84], [6.344, 2.121, 15.967], [5.08, 1.174, 14.561], [5.01, 5.606, 21.034], [-0.224, 9.609, 19.176], [6.757, 8.377, 22.799], [4.767, 9.388, 16.886], [6.76, 3.128, 22.801], [7.882, 3.488, 16.807], [-0.244, 3.127, 22.798], [-0.241, 4.495, 21.324], [8.51, 7.08, 22.428], [8.51, 5.607, 21.037], [-0.201, 1.566, 17.131], [9.848, 3.733, 16.925], [4.838, 6.947, 19.088], [2.732, 5.562, 13.536], [6.049, 9.876, 13.252], [3.969, 7.51, 10.396], [0.01, 3.111, 15.077], [6.9, 5.289, 15.009], [7.052, 9.149, 18.854], [5.406, 1.473, 17.751], [8.841, 4.66, 14.079], [9.134, 0.17, 16.501], [6.905, 8.366, 14.78], [2.093, 9.581, 16.996], [0.825, 1.76, 19.201], [9.468, 8.274, 14.734]]}, "run_times": ["melt and quench of 2 cells with the learned potential PET-MAD, 64 runs (158 atoms): 2,685 to 6,241 s each on 4 vCPUs (AMD EPYC, Intel Xeon).", "r²SCAN relaxation, 125 runs (158 atoms): 138 to 780 s each on 16 vCPUs (AMD EPYC, Intel Xeon).", "HSE06 single point, 4 runs (158 atoms): 514 to 1,085 s each on 16 vCPUs (AMD EPYC, Intel Xeon)."]}